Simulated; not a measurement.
{"formula": "Ba2La2Cu2Fe2O11", "space_group": "P4mm", "property": "orbital make-up of the electronic states", "method": {"name": "r²SCAN+U (U = 3 eV on Cu and 2.5 eV on Fe), with Löwdin's projections of the states", "program": "our DFT code", "known_error": "In our tests on eleven compounds of Cr to Ni, VASP's U, which acts on other orbitals than our DFT code's, gave the d states 1 to 9 points more of the valence edge, in one made the lowest empty state another band's, and moved the d states' centre up by up to 0.4 eV and the anion's p down by up to 0.6 in the five where those were compared, while another choice of orbitals often changes a share by 10 to 60% of itself."}, "notes": ["Our DFT code projects the states on free atoms' orbitals, made orthogonal by Löwdin's method, and our own script averages over energy, so counts and shares are approximate.", "A shell's centre is the mean energy of the middle 80% of its filled states, over all its element's atoms, and its marks are the means around their 10% and 90% points. Its count includes its share of the bonds, so a formally empty shell has one too.", "What a shell has below the lowest energy that is counted, as in the 2s bands of N, O and F, is left out, so its count can be short.", "Energies are from the Fermi level, and states are counted down to −12 eV, or −17 for Ba 5p. A shell may have gaps between its marks, so its centre is a mean and needn't be a level. Weight in a distant band can pull a mark far out, and the centre too.", "The U lowers the filled states of the shell that it acts on and raises the empty ones, so these figures depend on its size.", "Densities of states are of both spins, and are converged to about 5%, except beside narrow peaks and in dips. Those at the Fermi level are averaged over about 0.1 eV, so beside a steep edge they take in its tail.", "The rest of the states lies in shells that aren't named, such as most elements' outer s, or in no orbital, as between the atoms. Most metals' empty p shells aren't projected on, so their neighbours' counts and shares take in part of that weight.", "The empty d shell of Ba is projected on for the shares, and not for the counts.", "The d shells of Ba and La are wide enough to take in part of the neighbours' states, so their weight in the filled states and at the Fermi level can be too high.", "The f shell of La is empty in the free atom, so its count is mixed in from other states, and its weight in the filled states and at the Fermi level depends much on the projection.", "These states are calculated without spin–orbit coupling, which would split Ba 5p.", "The remaining notes are on the crystal's structure and ground state.", "r²SCAN+U can choose the wrong magnetic order, or give one to a crystal that really has none."], "caution": "The crystal's structure or ground state is in some doubt; see the notes after the results.", "values": {"filled_shells": {"Ba 5p": {"electrons_per_atom": 5.9, "centre_eV": -11.18, "lower_mark_eV": -11.6, "upper_mark_eV": -9.7}, "La 5d": {"electrons_per_atom": 1.1, "centre_eV": -3.04, "lower_mark_eV": -5.7, "upper_mark_eV": -1.5}, "La 4f": {"electrons_per_atom": 0.2, "centre_eV": -2.12, "lower_mark_eV": -4.8, "upper_mark_eV": -1.0}, "Cu 3d": {"electrons_per_atom": 9.1, "centre_eV": -3.97, "lower_mark_eV": -5.8, "upper_mark_eV": -1.5}, "Fe 3d": {"electrons_per_atom": 5.7, "centre_eV": -5.69, "lower_mark_eV": -7.1, "upper_mark_eV": -1.9}, "O 2p": {"electrons_per_atom": 5.1, "centre_eV": -2.72, "lower_mark_eV": -5.8, "upper_mark_eV": -1.0}}, "states_at_the_fermi_level_per_eV_per_atom": 0.078, "mean_states_per_eV_per_atom_in_ranges_from_the_fermi_level": {"−1.5 to 0 eV": 0.57, "−0.3 to 0 eV": 0.13, "0 to 0.3 eV": 0.089, "0 to 1.5 eV": 0.072}, "shares_at_the_fermi_level_percent": {"O 2p": 59, "Cu 3d": 23, "Fe 3d": 11, "Ba 5d": 2, "the rest": 5}, "states_at_the_fermi_level_per_eV_per_atom_of_its_element": {"Ba 5d": 0.013, "La 5d": 0.002, "La 4f": 0.001, "Cu 3d": 0.17, "Fe 3d": 0.08, "O 2p": 0.08}}, "structure": {"cell": {"a": 5.572, "c": 7.833}, "sites": [["Ba", "2c", 0.5, 0, 0], ["La", "2c", 0.5, 0, 0.4923], ["Cu", "1a", 0, 0, 0.754], ["Cu", "1b", 0.5, 0.5, 0.2571], ["Fe", "1a", 0, 0, 0.2489], ["Fe", "1b", 0.5, 0.5, 0.7278], ["O", "1a", 0, 0, 0.0028], ["O", "1a", 0, 0, 0.5066], ["O", "1b", 0.5, 0.5, 0.5015], ["O", "4d", 0.2529, 0.2529, 0.266], ["O", "4d", 0.266, 0.266, 0.7467]], "relaxed_in": "r²SCAN+U (U = 3 eV on Cu and 2.5 eV on Fe)", "starting_structure": "a calculated one from the Alexandria database"}, "ground_state": {"method": "r²SCAN+U", "program": "our DFT code", "energy_above_hull_meV_per_atom": 77, "magnetic_order": "ferrimagnetic"}, "notes_on_the_results": {"notes": ["Within 1.5 eV of the Fermi level the density of states, per eV and atom and averaged over about 0.1 eV, is highest (1.05) at −1.20 eV. It stays above half of that from −2.88 to −0.73 eV, which reaches beyond those 1.5 eV. Within 1.5 eV of the Fermi level it is lowest (0.032) at +0.95 eV.", "The remaining notes are on the crystal's structure and ground state.", "The Cu and Fe ions lie on a symmetry axis and, by a rough count from the net moment, may have their d level partly filled, and no run started from a Jahn–Teller distortion that alternates from ion to ion. So r²SCAN+U could have missed a gap that needs such a distortion, or an order of the orbitals or charges.", "The electrons with a U may settle in several states, and this is the lowest that a search found in this cell.", "The crystal comes out as a metal with its U, which suits insulators: a U favours moments, and an order of charges or orbitals that would open a gap can be missed."]}, "run_times": {"this_property": ["Our DFT code, r²SCAN+U single point with density of states, 2 runs (19 atoms, 245 k-points, 1,296-point k-mesh for the density of states, spin-polarised): 2.2 to 2.4 min each on 16 vCPUs (AMD EPYC).", "Of these, the runs added for the analysis of the shells (methods run: r²SCAN+U) used 35 vCPU-minutes.", "Of these, the runs added for the analysis of the Fermi level (methods run: r²SCAN+U) used 39 vCPU-minutes.", "A calculation may also rest on runs that weren't added for it."]}}